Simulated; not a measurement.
{"formula": "EuMoO4F", "space_group": "P2_1/c", "property": "effective masses", "method": {"name": "r²SCAN without spin–orbit coupling or phonons, as the bare bands' conductivity masses, averaged over each edge's carriers at 300 K", "program": "The DFT code and BoltzTraP2 26.3.1", "known_error": "We have no test on magnets or on bands as narrow as its electrons' and holes', whose masses depend strongly on the functional, and whose real carriers often hop as small polarons."}, "notes": ["A carrier's mass is the harmonic mean over directions.", "The distance to the next band is the least at one k-point, among the states within 0.1 eV of the edge.", "A density-of-states mass is that of one band with both spins which would hold as many carriers.", "Spin–orbit coupling on its heavy atoms can change the masses markedly.", "The moments are held in their order, which a real crystal may have lost at 300 K. Another order, even of nearly the same energy, can halve or double a heavy mass.", "Values are capped at 50 mₑ. A heavier mass is only rough, and the interpolation's noise can make it far too light.", "Coordinates of k are in the reciprocal axes of the conventional cell.", "The remaining notes are on the crystal's structure and ground state.", "r²SCAN puts Eu's filled 4f levels too high, which narrows the gap of a compound of divalent Eu or closes it, and its volume can be 5% too small. It also binds trivalent Eu too weakly, by about 0.6 eV for each Eu atom beyond its usual error, in our test against measurement.", "Beside the open 4f shell of trivalent Ce, Eu or Yb, the gap in r²SCAN usually opens at the 4f levels, and was 4 to 8 times too narrow in our tests on five oxides.", "r²SCAN can choose the wrong magnetic order, or give one to a crystal that really has none."], "caution": "Some of these results are doubtful; see the notes after them.", "structure": {"cell": {"a": 5.287, "b": 12.452, "c": 6.737, "beta": 112.89}, "sites": [["Eu", "4e", 0.1373, 0.0541, 0.2982], ["Mo", "4e", 0.424, 0.1423, 0.8699], ["O", "4e", 0.2039, 0.0636, 0.9638], ["O", "4e", 0.2673, 0.6558, 0.411], ["O", "4e", 0.3047, 0.2275, 0.2896], ["O", "4e", 0.4969, 0.071, 0.6648], ["F", "4e", 0.0387, 0.5985, 0.9554]], "relaxed_in": "r²SCAN", "starting_structure": "a calculated one from the Materials Project"}, "values": {"electron_mass_mₑ": 46, "electron_masses_by_direction_mₑ": {"along a": 22, "normal to the ab plane": "over 50", "along b": "over 50"}, "electron_density_of_states_mass_mₑ": 15, "effective_density_of_conduction_states_at_300_K_per_cm3": 1.5e+21, "conduction_bottom_at": "near k = (0.02, 0, 0.44)", "distance_to_the_next_conduction_band_of_its_spin_eV": 0.0, "distance_to_the_conduction_bottom_of_the_other_spin_eV": 3.29, "hole_mass_mₑ": 19, "hole_masses_by_direction_mₑ": {"at 18° from the normal to the ab plane": 10, "along b": 28, "at 18° from a": 35}, "hole_density_of_states_mass_mₑ": 11, "effective_density_of_valence_states_at_300_K_per_cm3": 8.8e+20, "valence_top_at": "near k = (0.02, 0, 0.44)", "distance_to_the_next_valence_band_of_its_spin_eV": 0.0, "distance_to_the_valence_top_of_the_other_spin_eV": 0.23}, "ground_state": {"method": "r²SCAN", "program": "dft", "energy_above_hull_meV_per_atom": 0, "magnetic_order": "ferromagnetic", "kind_of_order_is_decided_in_this_method": false}, "notes_on_the_results": {"notes": ["Electrons, whose edge lies at a point near k = (0.02, 0, 0.44): 21.8 mₑ along a, 96 normal to the ab plane and 120 along b, with a harmonic mean of 46.2. Their density-of-states mass, that of one band with both spins which would hold as many carriers as all their valleys do, is 15.4 mₑ. Two bands of one spin meet at the edge. The other spin's edge lies about 3.29 eV higher.", "Two bands of one spin meet at the valence top.", "HSE06 puts the conduction bottom at Γ, so the electrons' masses may differ from these.", "HSE06 puts the valence top at zone-boundary point k = (0.5, 0, 0), so the holes' masses may differ from these.", "The gap of these bands, 0.78 eV, is well under HSE06's, 3.59, so their edges may be other states than the real ones, or have other shapes.", "The remaining notes are on the crystal's structure and ground state.", "Its Eu has a moment of about 6 μB, which marks it as trivalent, or nearly so. The real trivalent ion has no moment in its ground state, since its orbital moment, which is left out here, cancels its spin. r²SCAN also puts its one empty majority-spin 4f level at or just above the Fermi level, which closes any real gap or makes it far too narrow.", "The magnetic order is undecided, since the lowest states are too close to rank with confidence.", "The gap depends on the order: in r²SCAN and on the same k-points, another state, with opposed spins and no net moment, has a gap that is 0.09 eV wider."]}, "run_times": {"this_property": ["r²SCAN single point with band energies, 7 runs (28 atoms, 96 k-points, spin-polarised): from 33 s (bands at 2 k-points) to 94 s (bands at 160 k-points) on 16 vCPUs (AMD EPYC), summing to 8.2 min.", "BoltzTraP2, band interpolation and Boltzmann transport (28 atoms, 26 bands, 101 irreducible k-points): 7 s on 4 vCPUs (Intel Xeon).", "Together these used 2.2 vCPU-hours."]}}